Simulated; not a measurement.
{"property": "core-level binding energies and their shifts (XPS)", "surface": "bare β-Si₃N₄(0001)", "species": "AlMe2(OiPr) (isopropoxodimethylaluminium), adsorbed whole. Its Al is bonded to 1 N of the surface; its O is bonded to 1 Si of the surface; 1 of its C is bonded to 1 Si of the surface.", "structure_from": "r²SCAN+rVV10 in our DFT code relaxed it, after a search with a learned potential. It's the lowest structure found in which the adsorbate stays whole, but the search also met a lower product of a reaction. In that functional it lies at -5.40 eV from the clean slab and the free adsorbate.", "series": ["Core levels after adsorption of compounds of Al on bare β-Si₃N₄(0001), changing the ligands", "Core levels after adsorption of AlMe2(OiPr) on β-Si₃N₄(0001), changing how the surface is ended"], "slab": "The slab was cut from the bulk crystal, with five atomic planes. Its lowest layers are held at the bulk's places, and their cut bonds are capped with H. Its top was annealed with the learned potential PET-MAD-S 1.6, and r²SCAN+rVV10 then chose among several forms. Here its cell has 45 Si, 60 N, 31 H, Al, 5 C and O in all, on 1.50 nm², which makes 0.67 of the added species per nm². This is the cleaved face, whose threefold Si and twofold N atoms have states in the gap. The crystal's own narrow channels run straight through the slab, to its held back. The clean face is metastable, as a rearranged form of a slab of 123 atoms lies about 1.5 eV lower in r²SCAN+rVV10.", "definition": "A binding energy is the energy that takes one electron out of that atom's core shell, with the other electrons relaxed and the nuclei held, as in the main line of an X-ray photoelectron spectrum (XPS). It counts from the clean face's vacuum level, with the substrate's own lines held where they are on the clean face, as spectra are aligned in practice. A measured spectrum counts from the sample's Fermi level, and so lies several eV lower, so it's the distances between the lines here, the substrate's included, that compare with one. A shift is this line less the other, so that a positive one is a higher binding energy. Its initial-state part is the change in the depth of the shell's Kohn–Sham level without a hole, and its final-state part is the rest, which is negative where the hole is better screened. Satellites, multiplets and vibrations are left out.", "method": "Plane-wave PAW DFT in VASP 6.6.1, in r²SCAN, HSE06 and PBEsol, all on that one structure, with a cutoff of 450 eV, real-space projectors, Gaussian smearing of 0.05 eV, the Γ point, and the Coulomb kernel cut off across the vacuum. The PAW files are Si_GW, N_GW, H, Al_GW, C and O. Each energy is the difference of two self-consistent total energies, with and without the hole (ΔSCF). The hole is spherical and has no spin, and the rest of the core is frozen. The runs have no spin. The electron leaves the slab. Our own classical correction turns the thin slab, with a hole in every cell, into a thick solid with one hole. It treats the hole as a charge in a layered dielectric (after Komsa and Pasquarello, Phys. Rev. Lett. 110, 095505, 2013), whose permittivity is the slab's own answer to a field in r²SCAN. With a hole the bands' fillings are held, with few or no empty bands, so VASP's warnings of too few bands and of their order are expected. The energy is minimised until a step gains under 3 meV, or for at most 16 steps (twice, if those still gain over 30), in PBEsol from the ground state's orbitals, and then in each other functional from the last one's. That aims at the state which grows out of the ground state, though where the hole pulls an empty level down, electrons can drift into it. Charges are Bader's, from critic2, and count the hole's own. They're only a rough guide to a shift, since a hole makes its atom's basin swell, and the border between two atoms of one element moves easily. So a species' gain of Bader electrons overstates what the hole draws from the slab, most of all where its atom is bonded to the surface. A bond here is a distance within about 0.4 Å of the sum of two covalent radii.", "scale": "The calculation gives only differences, so each functional is made to match one measured line of each element, which no shift depends on: Al 2p3/2 at 72.7 eV from the Fermi level in aluminium (as given by Preobrajenski et al., 2021), with HSE06 made to match r²SCAN on AlCl3 gas instead; O 1s at 539.9 eV in H2O gas (as given by Ozaki et al., 2016); C 1s at 290.84 eV in CH4 gas (as given by Wang and Chong, 2025); Si 2p3/2 at 107.1 eV in SiH4 gas (our estimate from the 107.3 eV that Ozaki et al., 2016 give for Si 2p, which we take for the doublet's centre); N 1s at 405.52 eV in NH3 gas (as given by Jana and Herbert, 2023). ", "known_errors": "Our lab check was on OH, water and small molecules on oxides, half of them on TiO₂. r²SCAN missed 14 measured shifts between two lines of one element in one sample by 0.30 eV on average, or 11% of their mean size (HSE06 by 0.31 eV and PBEsol by 0.29 eV), and by 1.1 at most, and had the right sign in 14 of the 14 of 0.2 eV or more. It missed 4 distances between lines of unlike elements by 0.34 eV on average, or 0.16% (HSE06 by 0.26 eV and PBEsol by 0.53 eV), and by 0.5 at most. That met our own marks. It had no case like this one, with such a species on this sort of substrate, so these values' errors may be larger. The scale of Al is set in a metallic crystal, and carries over to other materials less well. On such scales r²SCAN's binding energies of gases were off from measurements by -0.1 to +0.1 eV for Sn, -1.2 to -0.3 eV for Ti, -1.1 to -0.3 eV for Cr, +0.3 to +0.4 eV for Fe and +0.2 to +0.9 eV for Co (at most 0.3%), and no other element was tested. A distance between such a line and another element's has that error too, and shifts between like compounds should be surer. On the molecules by which we chose the PAW files, r²SCAN's shifts differed on average from those of all-electron PySCF, whose whole core relaxes, by 0.15 eV for Al (6%; 6 molecules; 0.09 eV in the final-state part alone), 0.03 eV for O (2%; 8 molecules; 0.05 eV in the final-state part alone), 0.05 eV for C (1%; 10 molecules; 0.03 eV in the final-state part alone), 0.18 eV for Si (7%; 6 molecules; 0.11 eV in the final-state part alone) and 0.04 eV for N (1%; 8 molecules; 0.02 eV in the final-state part alone). In tests on a few insulators and semiconductors, a line moved by 0.03 eV on average and 0.16 at most with the holes twice as far apart, at the same coverage (21 holes, in PBEsol); by 0.03 eV on average and 0.10 at most with a thicker slab (9 holes, in PBEsol); by 0.01 eV on average and 0.08 at most with a finer k-mesh (15 holes, in PBEsol); by 0.03 eV on average and 0.13 at most with a cutoff of 600 eV and exact projectors (9 holes, in r²SCAN). Between our thin slabs of one compound, the distance of the substrate's own lines from each other varies by up to about 0.4 eV (0.7 in SrTiO₃). No shift of a surface species from a free molecule was checked against measurements, and such a one also has the error of the face's vacuum level. The lines are for this coverage, and include the field of the species in the other cells. In three PBEsol tests outside metals, a quarter of the coverage moved a line by 0.14 to 0.37 eV, or 14 to 27% of the species' change to the vacuum level. A line also depends on its structure: bonds 0.02 Å shorter moved one molecule's Hf 4f by 0.22 eV.", "substrate": {"about": "Its own lines are of a hole on one atom near the clean slab's middle, which is only 3 Å under its outermost atoms, moved by their initial-state shifts to the mean of that element's atoms there.", "binding_energy_eV": {"Si 2p3/2": {"r²SCAN": 106.81, "HSE06": 106.81, "PBEsol": 106.73}, "N 1s": {"r²SCAN": 402.64, "HSE06": 402.66, "PBEsol": 402.81}}, "standard_deviation_of_those_atoms'_levels_in_r²SCAN_eV": {"Si": 0.15, "N": 0.25}, "electronic_permittivity_in_the_slab's_middle_in_r²SCAN": 4.3, "change_of_the_vacuum_level_from_the_clean_face's_in_r²SCAN_eV": -1.28}, "lines": [{"line": "Al 2p3/2", "atom": "Al1", "which_is": "Al in AlMe2(OiPr), bonded to O and 2 C, and to N of the surface", "atoms_like_it_with_itself": 1, "bond_lengths_ang": {"O": [1.9], "C": [1.92, 2.25], "surface N": [1.8]}, "height_over_the_clean_face's_outermost_heavy_atom_ang": 1.5, "binding_energy_eV": {"r²SCAN": 80.86, "HSE06": 80.84, "PBEsol": 80.68}, "shifts": [{"from": "free AlMe2(OiPr)'s Al bonded to O and 2 C", "eV": {"r²SCAN": 1.42, "HSE06": 1.41, "PBEsol": 1.31}, "initial-state_part_in_r²SCAN_eV": 2.79, "final-state_part_in_r²SCAN_eV": -1.37}], "in_r²SCAN": {"bader_charge_without_and_with_the_hole_e": [2.35, 2.52], "species'_gain_of_bader_electrons_with_the_hole": 0.31, "correction_for_the_hole's_images_already_included_eV": 2.15}}, {"line": "O 1s", "atom": "O2", "which_is": "O in AlMe2(OiPr), bonded to C and Al, and to Si of the surface", "atoms_like_it_with_itself": 1, "bond_lengths_ang": {"C": [1.49], "Al": [1.9], "surface Si": [1.72]}, "height_over_the_clean_face's_outermost_heavy_atom_ang": 1.3, "binding_energy_eV": {"r²SCAN": 539.14, "HSE06": 539.13, "PBEsol": 539.2}, "shifts": [{"from": "free AlMe2(OiPr)'s O bonded to C and Al", "eV": {"r²SCAN": 2.35, "HSE06": 2.38, "PBEsol": 2.28}, "initial-state_part_in_r²SCAN_eV": 3.67, "final-state_part_in_r²SCAN_eV": -1.32}], "in_r²SCAN": {"bader_charge_without_and_with_the_hole_e": [-1.46, -0.86], "species'_gain_of_bader_electrons_with_the_hole": 0.18, "correction_for_the_hole's_images_already_included_eV": 2.15}}, {"line": "C 1s", "atom": "C3", "which_is": "C in AlMe2(OiPr), bonded to 3 H and Al, and to Si of the surface", "atoms_like_it_with_itself": 1, "bond_lengths_ang": {"H": [1.09, 1.1, 1.11], "Al": [2.25], "surface Si": [1.9]}, "height_over_the_clean_face's_outermost_heavy_atom_ang": 1.4, "binding_energy_eV": {"r²SCAN": 291.16, "HSE06": 291.18, "PBEsol": 291.15}, "shifts": [{"from": "free AlMe2(OiPr)'s C bonded to 3 H and Al", "eV": {"r²SCAN": 1.62, "HSE06": 1.61, "PBEsol": 1.52}, "initial-state_part_in_r²SCAN_eV": 3.02, "final-state_part_in_r²SCAN_eV": -1.4}], "in_r²SCAN": {"bader_charge_without_and_with_the_hole_e": [-0.77, -1.46], "species'_gain_of_bader_electrons_with_the_hole": 0.23, "correction_for_the_hole's_images_already_included_eV": 2.12}}, {"line": "C 1s", "atom": "C4", "which_is": "C in AlMe2(OiPr), bonded to H, O and 2 C", "atoms_like_it_with_itself": 1, "bond_lengths_ang": {"H": [1.09], "O": [1.49], "C": [1.51, 1.51]}, "height_over_the_clean_face's_outermost_heavy_atom_ang": 2.2, "binding_energy_eV": {"r²SCAN": 292.79, "HSE06": 292.88, "PBEsol": 292.76}, "shifts": [{"from": "free AlMe2(OiPr)'s C bonded to H, O and 2 C", "eV": {"r²SCAN": 0.89, "HSE06": 0.94, "PBEsol": 0.83}, "initial-state_part_in_r²SCAN_eV": 1.99, "final-state_part_in_r²SCAN_eV": -1.1}], "in_r²SCAN": {"bader_charge_without_and_with_the_hole_e": [0.35, -0.62], "species'_gain_of_bader_electrons_with_the_hole": 0.17, "correction_for_the_hole's_images_already_included_eV": 2.25}}, {"line": "C 1s", "atom": "C5", "which_is": "C in AlMe2(OiPr), bonded to 3 H and Al", "atoms_like_it_with_itself": 1, "bond_lengths_ang": {"H": [1.09, 1.09, 1.09], "Al": [1.92]}, "height_over_the_clean_face's_outermost_heavy_atom_ang": 3.0, "binding_energy_eV": {"r²SCAN": 290.28, "HSE06": 290.33, "PBEsol": 290.34}, "shifts": [{"from": "free AlMe2(OiPr)'s C bonded to 3 H and Al (the one at 289.62 eV in r²SCAN, 1.95 Å from its heavy neighbour)", "eV": {"r²SCAN": 0.66, "HSE06": 0.67, "PBEsol": 0.62}, "initial-state_part_in_r²SCAN_eV": 1.67, "final-state_part_in_r²SCAN_eV": -1.01}], "in_r²SCAN": {"bader_charge_without_and_with_the_hole_e": [-0.78, -1.4], "species'_gain_of_bader_electrons_with_the_hole": 0.14, "correction_for_the_hole's_images_already_included_eV": 2.36}}, {"line": "C 1s", "atom": "C6", "which_is": "C in AlMe2(OiPr), bonded to 3 H and C", "atoms_like_it_with_itself": 2, "bond_lengths_ang": {"H": [1.09, 1.09, 1.09], "C": [1.51]}, "height_over_the_clean_face's_outermost_heavy_atom_ang": 3.0, "binding_energy_eV": {"r²SCAN": 291.07, "HSE06": 291.08, "PBEsol": 291.04}, "shifts": [{"from": "free AlMe2(OiPr)'s C bonded to 3 H and C", "eV": {"r²SCAN": 0.77, "HSE06": 0.78, "PBEsol": 0.72}, "initial-state_part_in_r²SCAN_eV": 1.73, "final-state_part_in_r²SCAN_eV": -0.96}], "in_r²SCAN": {"bader_charge_without_and_with_the_hole_e": [0.06, -1.09], "species'_gain_of_bader_electrons_with_the_hole": 0.11, "range_of_the_like_atoms'_initial-state_shifts_from_this_one_eV": [0.0, 0.14], "correction_for_the_hole's_images_already_included_eV": 2.36}}, {"line": "Si 2p3/2", "atom": "Si7", "which_is": "surface Si bonded to 3 N, and to O of the species", "atoms_like_it_with_itself": 1, "bond_lengths_ang": {"N": [1.69, 1.7, 1.77], "species O": [1.72]}, "height_over_the_clean_face's_outermost_heavy_atom_ang": -0.3, "binding_energy_eV": {"r²SCAN": 107.98, "HSE06": 108.03, "PBEsol": 107.85}, "shifts": [{"from": "the substrate's own line", "eV": {"r²SCAN": 1.17, "HSE06": 1.22, "PBEsol": 1.12}, "initial-state_part_in_r²SCAN_eV": 1.08, "final-state_part_in_r²SCAN_eV": 0.09}], "in_r²SCAN": {"bader_charge_without_and_with_the_hole_e": [3.08, 3.05], "correction_for_the_hole's_images_already_included_eV": 1.95}}, {"line": "N 1s", "atom": "N8", "which_is": "surface N bonded to 2 Si, and to Al of the species", "atoms_like_it_with_itself": 1, "bond_lengths_ang": {"Si": [1.69, 1.71], "species Al": [1.8]}, "height_over_the_clean_face's_outermost_heavy_atom_ang": -0.3, "binding_energy_eV": {"r²SCAN": 402.74, "HSE06": 402.77, "PBEsol": 402.93}, "shifts": [{"from": "the substrate's own line", "eV": {"r²SCAN": 0.1, "HSE06": 0.12, "PBEsol": 0.12}, "initial-state_part_in_r²SCAN_eV": -0.04, "final-state_part_in_r²SCAN_eV": 0.14}], "in_r²SCAN": {"bader_charge_without_and_with_the_hole_e": [-2.3, -1.7], "correction_for_the_hole's_images_already_included_eV": 1.96}}, {"line": "Si 2p3/2", "atom": "Si9", "which_is": "surface Si bonded to 3 N, and to C of the species", "atoms_like_it_with_itself": 1, "bond_lengths_ang": {"N": [1.63, 1.77, 1.82], "species C": [1.9]}, "height_over_the_clean_face's_outermost_heavy_atom_ang": -0.2, "binding_energy_eV": {"r²SCAN": 106.45, "HSE06": 106.47, "PBEsol": 106.4}, "shifts": [{"from": "the substrate's own line", "eV": {"r²SCAN": -0.36, "HSE06": -0.35, "PBEsol": -0.32}, "initial-state_part_in_r²SCAN_eV": -0.38, "final-state_part_in_r²SCAN_eV": 0.02}], "in_r²SCAN": {"bader_charge_without_and_with_the_hole_e": [3.0, 2.76], "correction_for_the_hole's_images_already_included_eV": 1.93}}], "agreement_of_the_functionals": {"shifts_whose_sign_they_agree_on": 8, "shifts_whose_sign_they_disagree_on": 0, "other_shifts_within_0.1_eV_of_zero_in_one_or_more": 1, "their_mean_span": "0.08 eV, or 8% of the shifts' mean size"}, "clean_face's_top_atoms'_binding_energies_in_r²SCAN_eV": ["N bonded to 3 Si, 0.0 Å deep: 404.16", "Si bonded to 3 N, 0.5 Å deep: 107.24", "N bonded to 2 Si, 0.2 Å deep: 401.74", "Si bonded to 4 N, 1.6 Å deep: 106.64", "N bonded to 3 Si, 1.7 Å deep: 402.12", "N bonded to 3 Si, 1.7 Å deep: 402.98"], "structure": {"about": "In Å, with z along the outward normal. The atoms with lines are numbered, and the rest of the species and the slab's nearest atoms follow.", "cell_ang": [[13.158, 0.0, 0.0], [-6.579, 11.395, 0.0], [0.0, 0.0, 22.0]], "atoms": ["Al1 0.00 0.00 0.00", "O2 1.73 -0.75 -0.22", "C3 -1.78 -1.38 -0.10", "C4 2.78 -1.28 0.68", "C5 -0.20 1.15 1.53", "C6 3.36 -0.16 1.50", "Si7 1.81 -0.07 -1.80", "N8 0.14 0.19 -1.79", "Si9 -2.25 -2.26 -1.71", "H -2.00 -0.30 -0.16", "H -2.38 -1.74 0.74", "H -0.76 -1.76 0.12", "H -1.14 1.71 1.46", "H 0.61 1.88 1.58", "H -0.21 0.61 2.48", "C 2.12 -2.36 1.51", "H 2.86 -2.83 2.16", "H 1.69 -3.12 0.86", "H 1.34 -1.93 2.15", "H 3.53 -1.71 0.01", "H 3.80 0.61 0.87", "H 2.60 0.30 2.14", "H 4.15 -0.56 2.14", "N -1.56 -3.73 -1.73", "N 2.32 -0.92 -3.18", "Si -0.87 0.11 -3.17", "N -1.88 -1.30 -3.16", "N 2.55 1.51 -1.54", "N -4.06 -2.35 -1.52", "N 2.52 -3.34 -1.72", "N -4.07 0.49 -1.71", "N -1.88 1.49 -3.16", "N 4.92 0.05 -1.71", "Si 1.82 -0.13 -4.66", "N 0.10 0.05 -4.64", "Si 4.21 1.47 -1.98", "Si -1.19 -4.54 -3.12", "Si -2.31 -2.13 -4.63", "Si -4.84 -0.90 -1.98", "N 0.56 2.81 -3.22", "Si 1.74 2.95 -2.00", "Si 3.00 -2.54 -3.13", "Si -4.90 -3.75 -1.98", "Si 1.68 -4.68 -1.98", "N 2.53 1.46 -4.63", "N -1.60 -3.71 -4.64", "N -4.05 -2.31 -4.63"]}, "run_times": ["the ground state of a slab in VASP, in PBEsol and then r²SCAN and then HSE06, with its answer to a field (143 atoms): 1,257 s on 16 vCPUs (AMD EPYC).", "a core hole of a slab in VASP, in PBEsol and then r²SCAN and then HSE06, 9 runs (143 atoms): 653 to 939 s each on 16 vCPUs (AMD EPYC, Intel Xeon)."]}